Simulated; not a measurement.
{"formula": "BaVO2(PO4)", "space_group": "P2_1/c", "property": "electric field gradients and quadrupole couplings", "method": {"name": "r²SCAN", "program": "dft", "known_error": "In our tests on 74 crystals, 83 quadrupole couplings of various elements lay typically 10% from the measured ones, and within 25% four times in five, though small ones can be far off."}, "notes": ["The gradients are for atoms at rest. Vzz is the tensor's principal value of largest size. A coupling is the size of eQVzz/h, for the isotope's tabulated quadrupole moment Q (Stone, IAEA, INDC(NDS)-0833, 2021). A site's number counts its element's sites in the structure's order.", "The remaining notes are on the crystal's structure and ground state.", "In our tests on thirteen oxides of pentavalent V, the gap in r²SCAN was from 13% narrower than the measured one to 30% wider, and more often wider."], "caution": "Some of these results are doubtful; see the notes after them.", "values": {"sites": {"Ba": {"Vzz_1e21_V_per_m2": -7.91, "asymmetry": 0.84, "isotope": "137Ba", "quadrupole_coupling_size_MHz": 45.2, "highest_NQR_line_MHz": 25.1}, "V": {"Vzz_1e21_V_per_m2": -7.19, "asymmetry": 0.47, "Vzz_axis": "at 30° to its shortest bond (to O)", "isotope": "51V", "quadrupole_coupling_size_MHz": 9.04, "highest_NQR_line_MHz": 1.89}, "P": {"Vzz_1e21_V_per_m2": -2.77, "asymmetry": 0.87}, "O1": {"Vzz_1e21_V_per_m2": 3.0, "asymmetry": 0.23, "isotope": "17O", "quadrupole_coupling_size_MHz": 1.86, "highest_NQR_line_MHz": 0.552}, "O2": {"Vzz_1e21_V_per_m2": 8.07, "asymmetry": 0.17, "isotope": "17O", "quadrupole_coupling_size_MHz": 5.0, "highest_NQR_line_MHz": 1.49}, "O3": {"Vzz_1e21_V_per_m2": 9.5, "asymmetry": 0.43, "isotope": "17O", "quadrupole_coupling_size_MHz": 5.88, "highest_NQR_line_MHz": 1.71}, "O4": {"Vzz_1e21_V_per_m2": 1.92, "asymmetry": 0.98, "isotope": "17O", "quadrupole_coupling_size_MHz": 1.19, "highest_NQR_line_MHz": 0.315}, "O5": {"Vzz_1e21_V_per_m2": 9.2, "asymmetry": 0.39, "isotope": "17O", "quadrupole_coupling_size_MHz": 5.69, "highest_NQR_line_MHz": 1.66}, "O6": {"Vzz_1e21_V_per_m2": 8.34, "asymmetry": 0.42, "isotope": "17O", "quadrupole_coupling_size_MHz": 5.16, "highest_NQR_line_MHz": 1.5}}}, "structure": {"cell": {"a": 5.704, "b": 10.027, "c": 8.69, "beta": 91.11}, "sites": [["Ba", "4e", 0.1497, 0.1903, 0.0865], ["V", "4e", 0.3442, 0.5875, 0.0849], ["P", "4e", 0.3474, 0.6163, 0.7201], ["O", "4e", 0.0975, 0.6296, 0.1601], ["O", "4e", 0.1289, 0.5859, 0.6255], ["O", "4e", 0.2845, 0.6689, 0.884], ["O", "4e", 0.311, 0.0675, 0.516], ["O", "4e", 0.4862, 0.0181, 0.2339], ["O", "4e", 0.4936, 0.2238, 0.8515]], "relaxed_in": "r²SCAN", "starting_structure": "a measured one from the Crystallography Open Database"}, "ground_state": {"method": "r²SCAN", "program": "dft", "energy_above_hull_meV_per_atom": 0, "magnetic_order": "none"}, "notes_on_the_results": {"notes": ["By Löwdin's projections, V's d orbitals hold 3.20 electrons, and dxy + dx²−y² − (dxz + dyz)/2 − dz² is −0.25, with z along the axis of Vzz. These counts move charge from anions to cations, so they compare only between sites with like neighbours, and to about 0.03 electron. A positive imbalance makes Vzz more positive, but uneven p orbitals, which aren't counted, often outweigh it.", "Where the asymmetry is near 1, Vzz's sign and axis say little."]}, "run_times": {"this_property": ["r²SCAN single point with electric field gradients (36 atoms, 84 k-points): 15 s on 16 vCPUs (AMD EPYC).", "r²SCAN single point (36 atoms, 84 k-points): 25 s on 16 vCPUs (AMD EPYC).", "Together these used 11 vCPU-minutes."]}}